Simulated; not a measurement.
{"formula": "Cs2Bi2PuS6", "space_group": "C2/m", "property": "relaxed structure and formation energy", "method": {"name": "r²SCAN+rVV10", "program": "dft", "known_error": "On compounds of Pa to Cm in our tests, with or without rVV10, it missed over 50 measured formation enthalpies by 0.07 to 0.08 eV per atom and 147 volumes by 2.2% on average."}, "notes": ["A learned potential took the relaxation's first steps, and DFT finished it. No distortion of lower symmetry was looked for, except any that an order of spins or orbitals brings, so the crystal may be unstable against one.", "The values with spin–orbit coupling rest on a further run, with no atom moved and the spins started along c. All the others leave it out. With Pa to Cm we haven't tested the coupling's effect on the formation energy against measurement, and it can differ much between functionals and between programs.", "The hull is built from a list of measured and predicted phases of these elements, in the same method. Most of those were relaxed by a learned potential and then loosely by DFT, which in a few left the potential's cell as it was.", "In our tests the cohesive energies of Th to Cm missed by up to 1 eV per atom.", "Without spin–orbit coupling, which lowers free atoms of Tl, Pb, Bi and Po, the cohesive energy is too high.", "The density takes Pu's mass number as 244.", "A label such as S1 counts that element's sites, in the structure's order.", "Our list of phases has no other structure of this formula, so none was compared.", "A partly filled 5f shell has several states in r²SCAN, and a calculation can end in one that is up to 0.1 eV per atom above the lowest, with another gap and another ranking of the magnetic orders.", "The moments on plutonium are the spins alone, without the orbital moment, which opposes the spin and is usually as large or larger. The real moments on plutonium, and their order, may be quite different, or they may vanish. With five 5f electrons plutonium's real moment is about 1 μB at most, and with six it is zero, so a larger spin here doesn't mean a larger real moment.", "Plutonium has no stable isotope, so this crystal is radioactive.", "r²SCAN+rVV10 can choose the wrong magnetic order, or give one to a crystal that really has none."], "structure": {"cell": {"a": 7.026, "b": 12.159, "c": 8.56, "beta": 106.59}, "sites": [["Cs", "4g", 0, 0.1704, 0], ["Bi", "4h", 0, 0.3326, 0.5], ["Pu", "2c", 0, 0, 0.5], ["S", "4i", 0.2545, 0, 0.3158], ["S", "8j", 0.2246, 0.1602, 0.685]], "relaxed_in": "r²SCAN+rVV10", "before_relaxation": {"source": "a calculated one from the Alexandria database", "space_group": "C2/m", "cell": {"a": 7.14, "b": 12.323, "c": 8.628, "beta": 106.79}, "sites": [["Cs", "4g", 0, 0.171, 0], ["Bi", "4h", 0, 0.3323, 0.5], ["Pu", "2c", 0, 0, 0.5], ["S", "4i", 0.2517, 0, 0.3195], ["S", "8j", 0.2222, 0.1601, 0.681]]}}, "values": {"formation_energy_eV_per_atom": -1.181, "energy_above_hull_meV_per_atom": 2, "cohesive_energy_eV_per_atom": 3.8, "band_gap_eV": 0.79, "gap_is_direct": true, "least_direct_gap_eV": 0.79, "density_g_per_cm3": 5.31, "volume_Å3_per_atom": 31.86, "magnetic_order": "antiferromagnetic", "kind_of_order_is_decided_in_this_method": true, "net_moment_μB_per_formula_unit": 0.0, "formation_energy_with_spin_orbit_eV_per_atom": -1.126, "band_gap_with_spin_orbit_eV": 0.93, "dimensions_of_bonding": 3, "is_polar": false, "nearest_neighbours_Å": {"Pu–S": 2.7, "Bi–S": 2.82, "Cs–S": 3.47}, "neighbours": {"Cs": "6 S (2 at 3.47, 2 at 3.49 and 2 at 3.50 Å)", "Bi": "6 S (2 at 2.82, 2 at 2.83 and 2 at 2.84 Å) [BiS₆ octahedron, angles 83 to 94°]", "Pu": "6 S (2 at 2.70 and 4 at 2.71 Å) [PuS₆ octahedron]", "S1": "1 Pu at 2.70 Å, 2 Bi at 2.84 Å and 2 Cs at 3.47 Å", "S2": "1 Pu at 2.71 Å, 2 Bi at 2.82 and 2.83 Å and 2 Cs at 3.49 and 3.50 Å"}, "lowest_mixture_of_other_formulas": [{"formula": "CsBiS2", "space_group": "R-3m", "share_of_atoms": 0.615, "formation_energy_eV_per_atom": -0.935, "structure_is_by_analogy": true}, {"formula": "Pu3S5", "space_group": "Pnma", "share_of_atoms": 0.168, "formation_energy_eV_per_atom": -2.043, "structure_is_by_analogy": true}, {"formula": "CsPu2S6", "space_group": "Immm", "share_of_atoms": 0.126, "formation_energy_eV_per_atom": -1.545, "structure_is_by_analogy": true}, {"formula": "Cs2Bi4S7", "space_group": "P2_1/m", "share_of_atoms": 0.091, "formation_energy_eV_per_atom": -0.772, "structure_is_by_analogy": true}], "energy_above_that_mixture_meV_per_atom": 2}, "notes_on_the_results": {"notes": ["Through its 6 S, Bi shares edges with 3 Bi and 3 Pu. Through its 6 S, Pu shares edges with 6 Bi. That count leaves out Cs.", "The formation energy is relative to bcc Cs, rhombohedral Bi, distorted δ-Pu (not its usual form, antiferromagnetic in r²SCAN+rVV10, unlike the real metal) and orthorhombic S₈.", "The spins lie 7.0 Å or more apart and hardly couple, so they would be paramagnetic at all but the lowest temperatures.", "Its gap is called direct or indirect in the zone of the magnetic cell, which is twice as large as the crystal's primitive cell and folds its bands. r²SCAN puts the filled 5f levels of plutonium too high and the empty ones too low, so the real gap may be much wider than r²SCAN's.", "Spin–orbit coupling changes the gap by at most a third, and on average narrows the direct gaps by under a third of the least one, so the bands are taken not to be inverted by it."]}, "run_times": {"relaxation_and_ground_state": ["The learned potential PET-OMat, first guess at the structure, which DFT may not use (11 atoms): 12 s on 4 vCPUs (AMD EPYC).", "r²SCAN+rVV10 single point (11 atoms, 24 k-points, spin-polarised): 2.1 min on 4 vCPUs (Intel Xeon).", "r²SCAN+rVV10 single point, 11 runs (spin-polarised): from 16 s (11 atoms, 4×4×4 k-mesh, light settings) to 76 s (22 atoms, 32 k-points, light settings) on 16 vCPUs, summing to 8.3 min.", "r²SCAN+rVV10 relaxation (11 atoms, 48 k-points, spin-polarised, 6 steps): 3.1 min on 16 vCPUs (Intel Xeon).", "r²SCAN+rVV10 single point with band energies, 4 runs (22 atoms, spin-polarised): from 86 s (24 k-points, bands at 10 k-points) to 3.9 min (72 k-points, bands at 29 k-points) on 16 vCPUs, summing to 11 min.", "r²SCAN+rVV10+SOC single point with band energies, 2 runs (22 atoms, 24 k-points): 8.3 min (bands at 10 k-points) and 40 min (with a search for the band edges over many further k-points) on 16 vCPUs (Intel Xeon).", "Together these used 19 vCPU-hours."]}}